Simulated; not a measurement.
{"formula": "LiIn5O8", "space_group": "F-43m", "property": "relaxed structure and formation energy", "method": {"name": "r²SCAN", "program": "dft", "known_error": "On oxides and halides in our tests, it missed measured formation enthalpies by 0.07 eV per atom and volumes by 1% on average. Its competing phases and elements may have used any of our builds. Put on one zero, their energies agreed within 0.13 meV per atom in nine of ten, but about one magnetic run in fifty ended in another state."}, "notes": ["A learned potential took the relaxation's first steps, and DFT finished it. No distortion of lower symmetry was looked for, except any that an order of spins or orbitals brings, so the crystal may be unstable against one.", "The hull is built from a list of measured and predicted phases of these elements, in the same method. Most of those were relaxed by a learned potential and then loosely by DFT, which in a few left the potential's cell as it was.", "A label such as In1 counts that element's sites, in the structure's order.", "The formation energy is relative to bcc Li, tetragonal In and O₂ molecules.", "Our list of phases has no other structure of this formula, so none was compared.", "The gap of an oxide of Zn, Cd, In or tetravalent Sn in r²SCAN is often half the real one."], "values": {"formation_energy_eV_per_atom": -1.823, "energy_above_hull_meV_per_atom": 56, "cohesive_energy_eV_per_atom": 4.42, "band_gap_eV": 1.52, "gap_is_direct": true, "least_direct_gap_eV": 1.52, "density_g_per_cm3": 6.39, "volume_Å3_per_atom": 13.17, "magnetic_order": "none", "dimensions_of_bonding": 3, "is_polar": false, "nearest_neighbours_Å": {"Li–O": 2.08, "In–O": 2.1}, "neighbours": {"Li": "4 O at 2.08 Å [LiO₄ tetrahedron]", "In1": "4 O at 2.10 Å [InO₄ tetrahedron]", "In2": "6 O (3 at 2.16 and 3 at 2.21 Å) [InO₆ octahedron, angles 84 to 94°]", "O1": "4 In (1 at 2.10 and 3 at 2.21 Å)", "O2": "1 Li at 2.08 Å and 3 In at 2.16 Å"}, "shortest_distances_of_other_pairs_Å": {"In–In": 3.11, "Li–In": 3.74}, "lowest_mixture_of_other_formulas": [{"formula": "In2O3", "space_group": "Ia-3", "share_of_atoms": 0.714, "formation_energy_eV_per_atom": -1.851, "structure_is_from": "the Materials Project"}, {"formula": "LiInO2", "space_group": "I4_1/amd", "share_of_atoms": 0.286, "formation_energy_eV_per_atom": -1.95, "structure_is_from": "the Materials Project"}], "energy_above_that_mixture_meV_per_atom": 56}, "structure": {"cell": {"a": 9.034}, "sites": [["Li", "4a", 0, 0, 0], ["In", "4c", 0.25, 0.25, 0.25], ["In", "16e", 0.6283, 0.6283, 0.6283], ["O", "16e", 0.384, 0.384, 0.384], ["O", "16e", 0.8669, 0.8669, 0.8669]], "relaxed_in": "r²SCAN", "before_relaxation": {"source": "a calculated one from the Alexandria database", "space_group": "F-43m", "cell": {"a": 9.158}, "sites": [["Li", "4a", 0, 0, 0], ["In", "4c", 0.25, 0.25, 0.25], ["In", "16e", 0.6286, 0.6286, 0.6286], ["O", "16e", 0.3841, 0.3841, 0.3841], ["O", "16e", 0.8672, 0.8672, 0.8672]]}}, "notes_on_the_results": {"notes": ["Through its 4 O, Li shares corners with 12 In. Through its 4 O, In1 shares corners with 12 In (In–O–In 121°). Through its 6 O, In2 shares edges with 6 In, and corners with 3 Li and 3 In (In–O–In 121°).", "The relaxed crystal is itself among the listed phases, one from Alexandria.", "No moments survive from a start with parallel spins.", "The band gap is direct, at Γ."]}, "run_times": {"relaxation_and_ground_state": ["The learned potential PET-MAD, first guess at the structure, which DFT may not use (14 atoms): 9 s on 4 vCPUs (AMD EPYC).", "r²SCAN single point, 2 runs (14 atoms): 10 s (6×6×6 k-mesh) and 12 s (4×4×4 k-mesh, spin-polarised) on 4 vCPUs (Intel Xeon).", "r²SCAN relaxation (14 atoms, 4×4×4 k-mesh, 5 steps): 12 s on 4 vCPUs (Intel Xeon 6975P-C).", "r²SCAN single point with band energies, 2 runs (14 atoms, 4×4×4 k-mesh): 10 s (bands at 13 k-points) and 14 s (bands at 32 k-points) on 4 vCPUs (Intel Xeon 6975P-C).", "Together these used 4.5 vCPU-minutes."]}}